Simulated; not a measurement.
{"formula": "MgScO(BO3)", "space_group": "Pnma", "property": "Seebeck coefficient against doping and temperature", "of": {"carriers": "electrons"}, "method": {"name": "Boltzmann equation at a constant relaxation time, on HSE06's bands with spin–orbit coupling", "program": "The DFT code and BoltzTraP2 26.3.1", "known_error": "In our only tests with gaps over 1 eV in r²SCAN, on three oxides and TiCoSb, whose gaps reach 2.2 eV, it fell short of all 14 measured coefficients, typically by a third. Our tests had bands that were fitted to HSE06's levels at fewer k-points. Our checks add no k-points between the lines that a note describes, so a value can occasionally be off by several times what they show, above all where many bands cross near an edge, as in a supercell."}, "notes": ["Each mass is that of one parabolic band with as many electrons and the same conductivity or Seebeck coefficient.", "The values without an axis are for grains of all orientations side by side.", "While one sign of carrier conducts, the coefficient depends on how the relaxation time changes with energy, and not on its length. The second set of values has scattering in proportion to the density of states, which in doped crystals missed measurements by more, nearly always falling short, and sometimes had the wrong sign.", "The highest power factor is sought among the dopings of 10¹⁷ to 10²¹ per cm³ that give the coefficient the carriers' own sign, and leave the Fermi level within 0.5 eV of the gap.", "Doping only moves the Fermi level in the static crystal's bands, which is crude at 10²¹ per cm³. Phonon drag and polarons are left out, and whether the crystal can be so doped or so heated isn't calculated.", "The remaining notes are on the crystal's structure and ground state.", "The gap in r²SCAN is typically 20 to 30% too narrow, by our tests."], "caution": "The crystal's structure or ground state is in some doubt; see the notes after the results.", "structure": {"cell": {"a": 9.483, "b": 3.23, "c": 9.336}, "sites": [["Mg", "4c", 0.0961, 0.25, 0.1889], ["Sc", "4c", 0.112, 0.25, 0.5887], ["B", "4c", 0.1785, 0.25, 0.8759], ["O", "4c", 0.0139, 0.25, 0.3878], ["O", "4c", 0.0367, 0.25, 0.8502], ["O", "4c", 0.234, 0.25, 0.0129], ["O", "4c", 0.2655, 0.25, 0.756]], "relaxed_in": "r²SCAN", "starting_structure": "a calculated one from the Open Quantum Materials Database"}, "values": {"net_doping_per_cm3": [1e+18, 1e+19, 1e+20, 1e+21], "seebeck_coefficient_microvolt_per_K": {"300 K": [-618, -421, -228, -66], "600 K": [-691, -493, -296, -103], "900 K": [-729, -530, -332, -136]}, "seebeck_coefficient_with_scattering_by_density_of_states_microvolt_per_K": {"300 K": [-565, -368, -180, -52], "600 K": [-656, -457, -262, -84], "900 K": [-700, -502, -305, -112]}, "seebeck_coefficient_by_axis_microvolt_per_K": {"a": {"300 K": [null, null, null, null], "600 K": [null, null, null, -82], "900 K": [null, null, null, -130]}, "b": {"300 K": [-629, -432, -239, -74], "600 K": [-701, -503, -305, -110], "900 K": [-734, -536, -337, -138]}, "c": {"300 K": [-594, -396, -201, -18], "600 K": [-654, -455, -257, -63], "900 K": [-702, -504, -306, -120]}}, "conductivity_over_relaxation_time_1e18_per_ohm_m_s": {"300 K": [0.016, 0.16, 1.6, 12], "600 K": [0.013, 0.13, 1.2, 10], "900 K": [0.0094, 0.094, 0.92, 7.5]}, "conductivity_over_relaxation_time_by_axis_1e18_per_ohm_m_s": {"a": {"300 K": [null, null, null, 4.3], "600 K": [null, null, null, 3.3], "900 K": [null, null, null, 2.5]}, "b": {"300 K": [0.034, 0.34, 3.3, 29], "600 K": [0.029, 0.29, 2.8, 24], "900 K": [0.022, 0.22, 2.2, 18]}, "c": {"300 K": [0.0071, 0.07, 0.65, 3.1], "600 K": [0.0042, 0.042, 0.4, 2.3], "900 K": [0.0026, 0.026, 0.25, 1.8]}}, "fermi_level_above_the_conduction_band_bottom_eV": {"300 K": [-0.12, -0.06, 0.0, 0.11], "600 K": [-0.31, -0.19, -0.06, 0.09], "900 K": [-0.51, -0.33, -0.15, 0.05]}, "conductivity_mass_in_electron_masses": {"300 K": [1.7, 1.7, 1.8, 2.3], "600 K": [2.2, 2.2, 2.3, 2.8], "900 K": [3.0, 3.0, 3.1, 3.8]}, "seebeck_mass_in_electron_masses": {"300 K": [2.6, 2.6, 2.6, 2.2], "600 K": [2.3, 2.3, 2.3, 1.9], "900 K": [2.1, 2.1, 2.0, 1.8]}, "highest_power_factor_over_relaxation_time_1e10_W_per_m_K2_s": {"300 K": 9.4, "600 K": 15, "900 K": 16}, "doping_at_that_power_factor_per_cm3": {"300 K": 3e+20, "600 K": 4e+20, "900 K": 5e+20}, "seebeck_coefficient_at_that_power_factor_microvolt_per_K": {"300 K": -158, "600 K": -183, "900 K": -191}, "gap_of_these_bands_eV": 6.41}, "ground_state": {"method": "r²SCAN", "program": "dft", "energy_above_hull_meV_per_atom": 0, "magnetic_order": "none"}, "notes_on_the_results": {"notes": ["HSE06's levels were calculated at every k-point. A rough fit to them, from r²SCAN's bands, served only to choose the first of those k-points.", "The bands have a gap of 6.41 eV, against a gap of 5.10 eV in r²SCAN with spin–orbit coupling.", "Within 0.3 eV of their bottom, the conduction bands have minima at a point near k = (0.29, 0, 0) (2 valleys) and at Γ (one valley, 0.29 eV higher). Here k is in the reciprocal axes of the conventional cell. Valleys with a barrier of under 15 meV between them count as one. Where two bands cross, the interpolation can make the crossing look like a valley.", "The sums count the calculated bands' states within 1.2 eV of the band edges, with BoltzTraP2's limit on the Fermi function's argument (fd._FD_XMAX) set to 60. For the second set, our script finds the mean squared velocity at each energy in bins of 0.005 meV, on up to eight randomly shifted k-meshes.", "BoltzTraP2 interpolated the bands from 230 k-points that symmetry leaves distinct, and misses further points near the edges by about 1 meV. The crystal's lattice planes lie up to 9.5 Å apart, so each k-point near a band edge was put on a line of 12 across the zone, at right angles to those planes. As a check, the sums were repeated with lines of half as many, and with a Fourier series that is smoother from one line to the next, each time with other random shifts. That changes the given tables of Seebeck coefficients and conductivities by 5% or less, with a coefficient's size taken as at least 86 μV/K and at most 500. Any that it changes by over 5%, or doesn't give, is null, as is an axis's coefficient wherever its conductivity is. So is any mass or power factor that rests on one, or itself changes by over 10%, or whose best doping isn't settled.", "The remaining notes are on the crystal's structure and ground state.", "Learned potentials relaxed some other structures of this formula and put them higher, and DFT didn't calculate them, so one may still be lower."]}, "run_times": {"this_property": ["r²SCAN+SOC single point with band energies, 5 runs (28 atoms, 32 k-points): from 13 s (bands at 4 k-points) to 35 s (bands at 61 k-points) on 16 vCPUs (AMD EPYC), summing to 99 s.", "Gaussian-process model of a hybrid's correction to the bands, 3 runs: 1 to 2 s each on 4 vCPUs (Intel Xeon), summing to 5 s.", "HSE06+SOC single point with band energies, 3 runs (28 atoms, 12 k-points, light settings): from 78 s (bands at 9 k-points) to 1.7 min (bands at 12 k-points) on 32 vCPUs (AMD EPYC), summing to 4.4 min.", "HSE06+SOC single point with band energies, 4 runs (28 atoms, 12 k-points, light settings): from 7.2 min to 29 min (both of those: bands at 72 k-points) on 32 vCPUs (Intel Xeon), summing to 62 min.", "BoltzTraP2, band interpolation and Boltzmann transport, 3 runs (28 atoms): from 26 s (23 bands, 230 irreducible k-points) to 34 s (22 bands, 131 irreducible k-points) on 4 vCPUs (Intel Xeon), summing to 91 s.", "BoltzTraP2, band interpolation and search for valleys (28 atoms, 23 bands, 86 irreducible k-points): 3 s on 4 vCPUs (Intel Xeon).", "Together these used 36 vCPU-hours."]}}